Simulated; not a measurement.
{"formula": "Ge2ON2", "space_group": "Cmc2_1", "property": "Raman spectrum", "method": {"name": "harmonic modes at Γ, from force constants, Born charges and Raman tensors by perturbation theory in r²SCAN, with Placzek's formula for a powder's areas at 532 nm and 300 K, off resonance", "program": "Our DFT code, with our own scripts for the modes, their symmetries and their areas", "known_error": "In our tests on 40 insulators, half of 110 measured Raman lines were met within 1.4%, and nine in ten within 7%; the line of largest area was the one that is measured strongest in 8 of 10 crystals (whose spectra we took from memory), and no efficiency was set against a measured one."}, "notes": ["Strongest means of largest area. Widths aren't calculated, and a narrow line may stand taller.", "Only a few kinds of bond are examined in naming a mode's motion, so it may also stretch others.", "The remaining notes are on the crystal's structure and ground state.", "The gap in r²SCAN is typically 20 to 30% too narrow, by our tests."], "caution": "The crystal's structure or ground state is in some doubt; see the notes after the results.", "values": {"lines_allowed_by_symmetry": 27, "strongest_line_cm-1": 211, "strongest_line_percent_of_area": 61, "strongest_line_efficiency_1e-9_per_cm_per_sr": 320, "total_efficiency_1e-9_per_cm_per_sr": 530, "lines": [{"frequency_cm-1": 144, "symmetry": "A1", "area_percent_of_strongest": 30, "kinetic_energy_and_motion": "Ge 61%, O 33%"}, {"frequency_cm-1": 153, "symmetry": "A2", "area_percent_of_strongest": 1, "kinetic_energy_and_motion": "Ge 85%"}, {"frequency_cm-1": 179, "symmetry": "B2", "area_percent_of_strongest": "<1", "kinetic_energy_and_motion": "O 78%, N 17%"}, {"frequency_cm-1": 211, "symmetry": "A1", "area_percent_of_strongest": 100, "kinetic_energy_and_motion": "N 45%, O 33%, Ge 22%"}, {"frequency_cm-1": 242, "symmetry": "A1", "area_percent_of_strongest": 5, "kinetic_energy_and_motion": "O 61%, Ge 27%"}, {"frequency_cm-1": 249, "symmetry": "B1", "area_percent_of_strongest": "<1", "kinetic_energy_and_motion": "Ge 92%"}, {"frequency_cm-1": 252, "symmetry": "A2", "area_percent_of_strongest": "<1", "kinetic_energy_and_motion": "Ge 92%"}, {"frequency_cm-1": 253, "symmetry": "B2", "area_percent_of_strongest": 1, "kinetic_energy_and_motion": "Ge 61%, O 38%"}, {"frequency_cm-1": 277, "symmetry": "A2", "area_percent_of_strongest": "<1", "kinetic_energy_and_motion": "N 58%, Ge 42%"}, {"frequency_cm-1": 299, "symmetry": "B2", "area_percent_of_strongest": "<1", "kinetic_energy_and_motion": "N 66%, O 17%, Ge 16%"}, {"frequency_cm-1": 338, "symmetry": "A1", "area_percent_of_strongest": "<1", "kinetic_energy_and_motion": "Ge 47%, N 42%"}, {"frequency_cm-1": 350, "symmetry": "B1", "area_percent_of_strongest": "<1", "kinetic_energy_and_motion": "N 59%, Ge 40%"}, {"frequency_cm-1": 375, "symmetry": "B1", "area_percent_of_strongest": "<1", "kinetic_energy_and_motion": "Ge 72%, N 28%"}, {"frequency_cm-1": 378, "symmetry": "A2", "area_percent_of_strongest": 2, "kinetic_energy_and_motion": "Ge 64%, N 36%"}, {"frequency_cm-1": 419, "symmetry": "B2", "area_percent_of_strongest": "<1", "kinetic_energy_and_motion": "Ge 83%"}, {"frequency_cm-1": 483, "symmetry": "B2", "area_percent_of_strongest": 4, "kinetic_energy_and_motion": "O 52%, Ge 43%"}, {"frequency_cm-1": 483, "symmetry": "A1", "area_percent_of_strongest": 13, "kinetic_energy_and_motion": "O 52%, Ge 46%"}, {"frequency_cm-1": 760, "symmetry": "B1", "area_percent_of_strongest": "<1", "kinetic_energy_and_motion": "N 69%, O 20%; stretches Ge–N"}, {"frequency_cm-1": 761, "symmetry": "A1", "area_percent_of_strongest": 2, "kinetic_energy_and_motion": "N 86%; stretches Ge–N"}, {"frequency_cm-1": 786, "symmetry": "B2", "area_percent_of_strongest": "<1", "kinetic_energy_and_motion": "N 88%; stretches Ge–N"}, {"frequency_cm-1": 806, "symmetry": "A2", "area_percent_of_strongest": "<1", "kinetic_energy_and_motion": "N 65%, O 27%; stretches Ge–N"}, {"frequency_cm-1": 817, "symmetry": "A1", "area_percent_of_strongest": "<1", "kinetic_energy_and_motion": "N 92%; stretches Ge–N"}, {"frequency_cm-1": 831, "symmetry": "A2", "area_percent_of_strongest": 1, "kinetic_energy_and_motion": "N 71%, O 23%; stretches Ge–N"}, {"frequency_cm-1": 853, "symmetry": "B1", "area_percent_of_strongest": "<1", "kinetic_energy_and_motion": "N 64%, O 30%; stretches Ge–N"}, {"frequency_cm-1": 872, "symmetry": "B2", "area_percent_of_strongest": "<1", "kinetic_energy_and_motion": "N 97%; stretches Ge–N"}, {"frequency_cm-1": 909, "symmetry": "B1", "area_percent_of_strongest": "<1", "kinetic_energy_and_motion": "N 57%, O 40%; stretches Ge–N and Ge–O"}, {"frequency_cm-1": 913, "symmetry": "A2", "area_percent_of_strongest": "<1", "kinetic_energy_and_motion": "N 55%, O 42%; stretches Ge–N and Ge–O"}], "optical_modes_by_where_symmetry_allows_them": {"Raman": "7A2", "Raman and infrared": "7A1 + 6B1 + 7B2"}, "mean_electronic_permittivity": 3.83}, "structure": {"cell": {"a": 9.33, "b": 5.775, "c": 5.124}, "sites": [["Ge", "8b", 0.1751, 0.1542, 0], ["O", "4a", 0, 0.2404, 0.0817], ["N", "8b", 0.2083, 0.1283, 0.6508]], "relaxed_in": "r²SCAN", "starting_structure": "a measured one from the Crystallography Open Database"}, "ground_state": {"method": "r²SCAN", "program": "our DFT code", "energy_above_hull_meV_per_atom": 4, "magnetic_order": "none"}, "notes_on_the_results": {"notes": ["In the vibration at 211 cm⁻¹, with the largest move of an atom taken as 0.1 Å, the first-order changes of length include +0.01 to +0.02 Å for Ge–N (1.82 to 1.83 Å long).", "Polar modes are given at their transverse frequencies, with only the Raman area that is scattered within about 15 cm⁻¹ of those. Their longitudinal and oblique waves scatter at other frequencies, up to 961 cm⁻¹, and are left out of the lines, the total and the shares.", "A separate calculation of its harmonic spectrum, by frozen waves, found no imaginary mode at its own wavevectors.", "The remaining notes are on the crystal's structure and ground state.", "Only estimates put some other structures of this formula higher, so one may still be lower. They rest partly on a stored DFT result in VASP's r²SCAN, shifted by a fit to the scale of our DFT code's r²SCAN, and partly on structures that a learned potential relaxed, and DFT didn't."]}, "run_times": {"this_property": ["Our DFT code, r²SCAN DFPT Γ-point phonons, permittivity and Born charges with their ground state (10 atoms, 72 k-points, further k-points of its own for the field's response): 11 s on 16 vCPUs (AMD EPYC).", "Our DFT code, r²SCAN DFPT Raman tensors and χ⁽²⁾ with their ground state (10 atoms, 3×3×3 k-mesh, 6×6×6 k-mesh for the density and further k-points of its own for the field's response): 46 s on 16 vCPUs (AMD EPYC).", "Together these used 15 vCPU-minutes."]}}